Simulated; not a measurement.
{"formula": "Sc4NiBi2", "space_group": "I4/mcm", "property": "relaxed structure and formation energy", "method": {"name": "r²SCAN", "program": "dft", "known_error": "On compounds other than oxides and halides in our tests, it missed measured formation enthalpies by 0.06 eV per atom and volumes by 1.6% on average. Its competing phases and elements may have used any of our builds. Put on one zero, their energies agreed within 0.13 meV per atom in nine of ten, but about one magnetic run in fifty ended in another state."}, "notes": ["A learned potential took the relaxation's first steps, and DFT finished it. No distortion of lower symmetry was looked for, except any that an order of spins or orbitals brings, so the crystal may be unstable against one.", "The hull is built from a list of measured and predicted phases of these elements, in the same method. Most of those were relaxed by a learned potential and then loosely by DFT, which in a few left the potential's cell as it was.", "In our tests the cohesive energies of 22 transition metals missed by 0.4 eV per atom on average, and a compound carries its elements' errors in proportion.", "Without spin–orbit coupling, which lowers free atoms of Tl, Pb, Bi and Po, the cohesive energy is too high.", "The formation energy is relative to hcp Sc (ferromagnetic in r²SCAN, unlike the real metal; the moments lower that metal by about 40 meV per Sc atom), ferromagnetic fcc Ni and rhombohedral Bi.", "Our list of phases has no other structure of this formula, so none was compared."], "caution": "Some of these results are doubtful; see the notes after them.", "structure": {"cell": {"a": 11.048, "c": 5.412}, "sites": [["Sc", "16k", 0.0795, 0.1954, 0], ["Ni", "4a", 0, 0, 0.25], ["Bi", "8h", 0.1435, 0.6435, 0]], "relaxed_in": "r²SCAN", "before_relaxation": {"source": "a calculated one, made by putting other elements into a structure from the Materials Project or the Crystallography Open Database and relaxing it with the learned potential PET-OMat", "space_group": "I4/mcm", "cell": {"a": 11.08, "c": 5.407}, "sites": [["Sc", "16k", 0.0819, 0.1952, 0], ["Ni", "4a", 0, 0, 0.25], ["Bi", "8h", 0.1389, 0.6389, 0]]}}, "values": {"formation_energy_eV_per_atom": -0.643, "energy_above_hull_meV_per_atom": 18, "cohesive_energy_eV_per_atom": 4.26, "band_gap_eV": 0.0, "states_at_fermi_level_per_eV_per_atom": 0.18, "unenhanced_sommerfeld_coefficient_mJ_per_K2_per_mol_of_atoms": 0.42, "density_g_per_cm3": 6.6, "volume_Å3_per_atom": 23.59, "magnetic_order": "none", "formation_energy_with_spin_orbit_eV_per_atom": -0.62, "band_gap_with_spin_orbit_eV": 0.0, "states_at_fermi_level_with_spin_orbit_per_eV_per_atom": 0.18, "dimensions_of_bonding": 3, "is_polar": false, "nearest_neighbours_Å": {"Sc–Ni": 2.7, "Sc–Bi": 3.04}, "neighbours": {"Sc": "2 Ni at 2.70 Å (60° apart), 4 Bi (1 at 3.04, 1 at 3.11 and 2 at 3.31 Å) and 7 Sc at 3.23 to 3.52 Å", "Ni": "8 Sc at 2.70 Å and 2 Ni at 2.71 Å", "Bi": "8 Sc (2 at 3.04, 2 at 3.11 and 4 at 3.31 Å)"}, "lowest_mixture_of_other_formulas": [{"formula": "Sc5Bi3", "space_group": "Pnma", "share_of_atoms": 0.571, "formation_energy_eV_per_atom": -0.711, "structure_is_from": "the Materials Project"}, {"formula": "ScNi", "space_group": "Pm-3m", "share_of_atoms": 0.286, "formation_energy_eV_per_atom": -0.466, "structure_is_from": "the Materials Project"}, {"formula": "ScBi", "space_group": "P6_3/mmc", "share_of_atoms": 0.143, "formation_energy_eV_per_atom": -0.85, "structure_is_from": "our own calculations"}], "energy_above_that_mixture_meV_per_atom": 18}, "notes_on_the_results": {"notes": ["The values with spin–orbit coupling rest on a further run, with no atom moved. All the others leave it out. In our tests on four compounds of Pb, formation energies lay 0.12 eV per atom below measured enthalpies on average without the coupling, and 0.03 below with it. The coupling's change in the states at the Fermi level is only rough, above all near a band's edge, since its tetrahedra aren't corrected for the bands' curvature. The states vary steeply with energy near the Fermi level, so their average can be far from the density at that level itself.", "The states at the Fermi level are averaged over about 0.1 eV. Its bands overlap so little that this average may be what gives it most of them, so they and the Sommerfeld coefficient are only rough.", "No lower state came from starting with parallel or opposed spins.", "Any gap is under 0.05 eV, as the valence and conduction bands touch or nearly do.", "With spin–orbit coupling it has no gap, as the valence and conduction bands overlap by at least 0.10 eV. Without it there is none, as they touch.", "Its bands, in r²SCAN, touch or overlap only slightly, and that functional can close a real gap."]}, "run_times": {"relaxation_and_ground_state": ["The learned potential PET-OMat, first guess at the structure, which DFT may not use (14 atoms): 10 s on 4 vCPUs (AMD EPYC).", "r²SCAN single point, 8 runs (14 atoms): from 18 s (160 k-points, light settings) to 49 s (160 k-points, spin-polarised, light settings) on 4 vCPUs (AMD EPYC), summing to 3.6 min.", "r²SCAN single point, 4 runs (28 atoms, spin-polarised, light settings): from 24 s (80 k-points) to 59 s (96 k-points) on 16 vCPUs (AMD EPYC), summing to 2.5 min.", "r²SCAN relaxation (14 atoms, 160 k-points, 5 steps): 9 s on 16 vCPUs (AMD EPYC).", "r²SCAN single point with band energies, 2 runs (14 atoms, 160 k-points): 21 s (bands at 82 k-points) and 25 s (bands at 241 k-points) on 16 vCPUs.", "r²SCAN single point with band energies (14 atoms, 160 k-points, bands at 10 k-points): 22 s on 4 vCPUs (AMD EPYC).", "r²SCAN single point with density of states (14 atoms, 81 k-points, 648-point k-mesh for the density of states): 10 s on 16 vCPUs (AMD EPYC).", "r²SCAN+SOC single point with density of states (14 atoms, 81 k-points, 648-point k-mesh for the density of states): 43 s on 16 vCPUs (AMD EPYC).", "r²SCAN+SOC single point with band energies (14 atoms, 81 k-points, bands at 7 k-points): 14 s on 16 vCPUs (AMD EPYC).", "Together these used 89 vCPU-minutes."]}}